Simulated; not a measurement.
{"formula": "CoNiPdPt", "space_group": "I-4m2", "property": "electric field gradients and quadrupole couplings", "method": {"name": "r²SCAN", "program": "our DFT code", "known_error": "These runs use our DFT code's usual PAW data, as the ground state did."}, "notes": ["The gradients are for atoms at rest. Vzz is the tensor's principal value of largest size. A coupling is the size of eQVzz/h, for the isotope's tabulated quadrupole moment Q (Stone, IAEA, INDC(NDS)-0833, 2021).", "Spin–orbit coupling is left out, which can move the gradients at and beside Pt. In our tests it moved some heavy elements' by next to nothing, and Bi's in Bi₂Se₃ by over half.", "We haven't compared a gradient at Pt with measurement, so the known error doesn't cover it.", "The gradients are those of the magnetic state, whose order, uneven filling of the orbitals or slight distortion can give a site a gradient or an asymmetry that the structure's symmetry forbids. Where it makes a site's atoms differ, the largest is given. An NQR line leaves out the hyperfine field of that order, which would split it.", "The remaining notes are on the crystal's structure and ground state.", "r²SCAN puts the magnetic metals Cr, Fe and Co too low in energy beside many of their compounds, so one that has been made can seem unstable, most of all where that element is among its competing phases.", "r²SCAN can give a metal moments that are too large, or that the real one lacks, and can choose the wrong order."], "caution": "Some of these results are doubtful; see the notes after them.", "values": {"sites": {"Co": {"Vzz_1e21_V_per_m2": 2.66, "asymmetry": 0.0, "isotope": "59Co", "quadrupole_coupling_size_MHz": 27.0, "highest_NQR_line_MHz": 5.78}, "Ni": {"Vzz_1e21_V_per_m2": 3.5, "asymmetry": 0.0, "isotope": "61Ni", "quadrupole_coupling_size_MHz": 13.7, "highest_NQR_line_MHz": 6.85}, "Pd": {"Vzz_1e21_V_per_m2": 3.23, "asymmetry": 0.0, "isotope": "105Pd", "quadrupole_coupling_size_MHz": 51.5, "highest_NQR_line_MHz": 15.4}, "Pt": {"Vzz_1e21_V_per_m2": 5.74, "asymmetry": 0.0, "Vzz_axis": "along c"}}}, "structure": {"cell": {"a": 3.893, "c": 6.981}, "sites": [["Co", "2a", 0, 0, 0], ["Ni", "2b", 0, 0, 0.5], ["Pd", "2c", 0, 0.5, 0.25], ["Pt", "2d", 0, 0.5, 0.75]], "relaxed_in": "r²SCAN", "starting_structure": "a calculated one from the Alexandria database"}, "ground_state": {"method": "r²SCAN", "program": "our DFT code", "energy_above_hull_meV_per_atom": 25, "magnetic_order": "ferromagnetic"}, "notes_on_the_results": {"notes": ["By Löwdin's projections in our DFT code, Pt's d orbitals hold 9.07 electrons, and dxy + dx²−y² − (dxz + dyz)/2 − dz² is −0.02, with z along the axis of Vzz. These counts move charge from anions to cations, so they compare only between sites with like neighbours, and to about 0.03 electron. A positive imbalance makes Vzz more positive, but uneven p orbitals, which aren't counted, often outweigh it.", "The gradient at Pd and Pt is what is left of large parts that cancel. In our repeats of gradients over 0.3 × 10²¹ V/m² that passed our other checks, our DFT code's and VASP's sizes differed by over a quarter at 3 of 36 sites of Pd.", "The gradient at Ni is less sure than the known error says. In our repeats of gradients over 0.3 × 10²¹ V/m² that passed our other checks, our DFT code's and VASP's sizes differed by over a quarter at 17 of 48 sites of Ni, against 4% of the sites of most other elements.", "At Co, Ni and Pd, a coarser mesh of k-points may change the gradient by up to a quarter, or by 0.04 × 10²¹ V/m² where it is small."]}, "run_times": {"this_property": ["Our DFT code, r²SCAN single point with electric field gradients (4 atoms, 19,200 k-points, spin-polarised): 77 s on 16 vCPUs (Intel Xeon).", "Our DFT code, r²SCAN single point with electric field gradients on a coarser k-mesh as a check (4 atoms, 7,776 k-points, spin-polarised): 6.2 min on 4 vCPUs (Intel Xeon).", "Our DFT code, r²SCAN single point, with its SCF unconverged (4 atoms, 3,888 k-points, spin-polarised): 8.4 min on 4 vCPUs (AMD EPYC).", "Our DFT code, r²SCAN single point (4 atoms, 3,888 k-points, spin-polarised): 2.0 min on 16 vCPUs (AMD EPYC).", "Together these used 1.8 vCPU-hours."]}}